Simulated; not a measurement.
{"formula": "Sc2AgIn", "space_group": "Fm-3m", "property": "plasma frequency and Fermi velocity", "method": {"name": "r²SCAN", "program": "The DFT code and BoltzTraP2 26.3.1", "known_error": "In our tests on 28 metals, its plasma frequencies missed the measured ones by 13% in the median and were mostly too high, most of all in the magnets Fe and FeSn, at 1.7 and 2.6 times the measured."}, "notes": ["BoltzTraP2 interpolated the bands from 84 irreducible k-points. The sums over the Fermi surface are at 300 K, without spin–orbit coupling. The plasma frequency is Drude's, unscreened. All electrons are taken to have one mean free path λ, which isn't calculated. Correlations that make electrons heavier are left out."], "values": {"plasma_frequency_eV": 3.08, "rms_fermi_velocity_1e5_m_per_s": 3.59, "resistivity_times_mean_free_path_1e-16_ohm_m2": 19.3}, "structure": {"cell": {"a": 6.983}, "sites": [["Sc", "8c", 0.25, 0.25, 0.25], ["Ag", "4a", 0, 0, 0], ["In", "4b", 0.5, 0.5, 0.5]], "relaxed_in": "r²SCAN", "starting_structure": "a calculated one from the Materials Project"}, "ground_state": {"method": "r²SCAN", "program": "dft", "energy_above_hull_meV_per_atom": 1, "magnetic_order": "none"}, "notes_on_the_results": {"notes": ["On their own k-mesh, these sums have 0.60 states per eV and atom at the Fermi level."]}, "run_times": {"this_property": ["r²SCAN single point with band energies, 3 runs (4 atoms, 8×8×8 k-mesh): from 6 s (bands at 45 k-points) to 14 s (bands at 320 k-points) on 4 vCPUs (AMD EPYC), summing to 27 s.", "BoltzTraP2, band interpolation and Boltzmann transport, 2 runs (4 atoms, 3 bands): 5 s (45 irreducible k-points) and 6 s (84 irreducible k-points) on 4 vCPUs (Intel Xeon).", "Together these used 2.5 vCPU-minutes."]}}